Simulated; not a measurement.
{"formula": "CuAlCl4", "space_group": "P-42c", "property": "relaxed structure and formation energy", "method": {"name": "r²SCAN", "program": "dft", "known_error": "On oxides and halides in our tests, it missed measured formation enthalpies by 0.07 eV per atom and volumes by 1% on average. Its competing phases and elements may have used one too. Put on one zero, their energies agreed within 0.13 meV per atom in nine of ten, but about one magnetic run in fifty ended in another state."}, "notes": ["A learned potential took the relaxation's first steps, and DFT finished it. No distortion of lower symmetry was looked for, except any that an order of spins or orbitals brings, so the crystal may be unstable against one.", "The hull is built from a list of measured and predicted phases of these elements, in the same method. Most of those were relaxed by a learned potential and then loosely by DFT, which in a few left the potential's cell as it was.", "In our tests the cohesive energies of 22 transition metals missed by 0.4 eV per atom on average, and a compound carries its elements' errors in proportion.", "The formation energy is relative to fcc Cu, fcc Al and Cl₂ molecules.", "r²SCAN binds monovalent Cu in halides too weakly against divalent Cu and the metal, by 0.3 to 0.5 eV for each Cu atom in our tests against measurement. So it makes the real CuCl, CuBr and CuI unstable, and halides with less Cu too stable.", "r²SCAN puts Cu's and Ag's filled d levels too high, so such a compound's gap is typically 1 to 2 eV too narrow, and can close."], "structure": {"cell": {"a": 5.432, "c": 10.016}, "sites": [["Cu", "2e", 0, 0, 0], ["Al", "2b", 0.5, 0, 0.25], ["Cl", "8n", 0.2329, 0.2711, 0.6278]], "relaxed_in": "r²SCAN", "before_relaxation": {"source": "a calculated one from the Materials Project", "space_group": "P-42c", "cell": {"a": 5.435, "c": 9.977}, "sites": [["Cu", "2e", 0, 0, 0], ["Al", "2b", 0.5, 0, 0.25], ["Cl", "8n", 0.2329, 0.2717, 0.6275]]}}, "values": {"formation_energy_eV_per_atom": -1.399, "energy_above_hull_meV_per_atom": 0, "cohesive_energy_eV_per_atom": 3.51, "band_gap_eV": 3.07, "gap_is_direct": false, "least_direct_gap_eV": 3.2, "density_g_per_cm3": 2.61, "volume_Å3_per_atom": 24.63, "magnetic_order": "none", "dimensions_of_bonding": 3, "is_polar": false, "nearest_neighbours_Å": {"Al–Cl": 2.16, "Cu–Cl": 2.33}, "neighbours": {"Cu": "4 Cl at 2.33 Å [CuCl₄ tetrahedron]", "Al": "4 Cl at 2.16 Å [AlCl₄ tetrahedron]", "Cl": "1 Al at 2.16 Å and 1 Cu at 2.33 Å (Al–Cl–Cu 111°)"}, "shortest_distances_of_other_pairs_Å": {"Cu–Al": 3.69}, "lowest_mixture_of_other_formulas": [{"formula": "AlCl3", "space_group": "C2/m", "share_of_atoms": 0.667, "formation_energy_eV_per_atom": -1.782, "structure_is_from": "the Materials Project"}, {"formula": "Cu3Cl4", "space_group": "I-42m", "share_of_atoms": 0.292, "formation_energy_eV_per_atom": -0.693, "structure_is_from": "OQMD"}, {"formula": "Cu", "share_of_atoms": 0.042}], "energy_above_that_mixture_meV_per_atom": -9}, "measured": ["The measured optical gap is about 4.3 eV, the onset of absorption, at an unstated temperature, by diffuse reflectance, on a powder, taken here to be of the form with space group P-42c (Sullivan and Martin, thesis, 1999).", "The measured melting point is 509 K (quoted by Sullivan and Martin, thesis, 1999).", "Measured: optical gap 4.39 eV (powder, diffuse reflectance).", "Measured on AlCuCl4 (Pna21): volume 25.06 Å³/atom (293 K, diffraction)."], "notes_on_the_results": {"notes": ["Through its 4 Cl, Cu shares corners with 4 Al. Through its 4 Cl, Al shares corners with 4 Cu.", "Another structure of this formula, a measured one (COD 4322713) in space group Pna2_1, lies 2 meV per atom above the crystal, which counts as a tie, and its volume is about 2% larger.", "The relaxed crystal is itself among the listed phases, one from the Materials Project, and the Materials Project or the COD lists a sample in its space group.", "No moments survive from a start with parallel spins.", "The band gap is indirect, from M to Γ. The least direct gap lies at Γ."]}, "run_times": {"relaxation_and_ground_state": ["r²SCAN single point, 2 runs (12 atoms): 17 s (36 k-points, spin-polarised) and 20 s (128 k-points) on 4 vCPUs (AMD EPYC).", "r²SCAN relaxation (12 atoms, 36 k-points, 5 steps): 14 s on 4 vCPUs (AMD EPYC).", "r²SCAN single point with band energies, 2 runs (12 atoms, 36 k-points): 11 s (bands at 6 k-points) and 19 s (bands at 43 k-points) on 4 vCPUs (AMD EPYC).", "Together these used 5.4 vCPU-minutes."]}}